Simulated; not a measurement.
{"formula": "YAlO2S", "space_group": "P4mm", "property": "relaxed structure and formation energy", "method": {"name": "r²SCAN", "program": "dft", "known_error": "On oxides and halides in our tests, it missed measured formation enthalpies by 0.07 eV per atom and volumes by 1% on average. Its competing phases and elements may have used any of our builds. Put on one zero, their energies agreed within 0.13 meV per atom in nine of ten, but about one magnetic run in fifty ended in another state."}, "notes": ["A learned potential took the relaxation's first steps, and DFT finished it. No distortion of lower symmetry was looked for, except any that an order of spins or orbitals brings, so the crystal may be unstable against one.", "The hull is built from a list of measured and predicted phases of these elements, in the same method. Most of those were relaxed by a learned potential and then loosely by DFT, which in a few left the potential's cell as it was.", "In our tests the cohesive energies of 22 transition metals missed by 0.4 eV per atom on average, and a compound carries its elements' errors in proportion.", "Our list of phases has no other structure of this formula, so none was compared.", "The gap in r²SCAN is typically 20 to 30% too narrow, by our tests."], "values": {"formation_energy_eV_per_atom": -3.063, "energy_above_hull_meV_per_atom": 72, "cohesive_energy_eV_per_atom": 6.33, "band_gap_eV": 4.03, "gap_is_direct": true, "least_direct_gap_eV": 4.03, "density_g_per_cm3": 4.1, "volume_Å3_per_atom": 14.59, "magnetic_order": "none", "dimensions_of_bonding": 3, "is_polar": true, "nearest_neighbours_Å": {"Al–O": 1.9, "Y–O": 2.27, "Al–S": 2.28}, "neighbours": {"Y": "4 O at 2.27 Å and 4 S at 2.90 Å", "Al": "4 O at 1.90 Å and 1 S at 2.28 Å [AlO₄S square pyramid]", "O": "2 Al at 1.90 Å (148° apart) and 2 Y at 2.27 Å", "S": "1 Al at 2.28 Å and 4 Y at 2.90 Å"}, "shortest_distances_of_other_pairs_Å": {"Y–Al": 3.19, "Y–Y": 3.65, "Al–Al": 3.65}, "lowest_mixture_of_other_formulas": [{"formula": "Al2O3", "space_group": "R-3c", "share_of_atoms": 0.5, "formation_energy_eV_per_atom": -3.308, "structure_is_from": "the Materials Project"}, {"formula": "Y2S3", "space_group": "Ia-3", "share_of_atoms": 0.25, "formation_energy_eV_per_atom": -2.408, "structure_is_by_analogy": true}, {"formula": "Y2O2S", "space_group": "P-3m1", "share_of_atoms": 0.25, "formation_energy_eV_per_atom": -3.516, "structure_is_from": "the Materials Project"}], "energy_above_that_mixture_meV_per_atom": 72}, "structure": {"cell": {"a": 3.649, "c": 5.477}, "sites": [["Y", "1a", 0, 0, 0], ["Al", "1b", 0.5, 0.5, 0.3422], ["O", "2c", 0.5, 0, 0.2469], ["S", "1b", 0.5, 0.5, 0.7593]], "relaxed_in": "r²SCAN", "before_relaxation": {"source": "a calculated one from the Open Quantum Materials Database", "space_group": "P4mm", "cell": {"a": 3.656, "c": 5.415}, "sites": [["Y", "1a", 0, 0, 0], ["Al", "1b", 0.5, 0.5, 0.3473], ["O", "2c", 0.5, 0, 0.2542], ["S", "1b", 0.5, 0.5, 0.7687]]}}, "notes_on_the_results": {"notes": ["Through its 4 O and 4 S, Y shares faces with 4 Y, edges with 4 Al, and corners with 4 Y and 4 Al. Through its 4 O and 1 S, Al shares edges with 4 Y, and corners with 4 Y and 4 Al (Al–O–Al 148°).", "The formation energy is relative to hcp Y (ferromagnetic in r²SCAN, unlike the real metal; the moments lower that metal by about 40 meV per Y atom), fcc Al, O₂ molecules and orthorhombic S₈.", "The Y₂S₃ in the mixture lies 9 meV per atom below a measured form, which is in space group P2_1/m (COD 4030479).", "No moments survive from a start with parallel spins.", "The band gap is direct, at Γ."]}, "run_times": {"relaxation_and_ground_state": ["The learned potential PET-MAD, first guess at the structure, which DFT may not use (5 atoms): 13 s on 4 vCPUs (AMD EPYC).", "r²SCAN single point, 2 runs (5 atoms): 8 s (150 k-points, spin-polarised) and 8 s (490 k-points) on 4 vCPUs (Intel Xeon).", "r²SCAN relaxation (5 atoms, 150 k-points, 6 steps): 8 s on 4 vCPUs (Intel Xeon).", "r²SCAN single point with band energies, 2 runs (5 atoms, 150 k-points): 5 s (bands at 3 k-points) and 6 s (bands at 88 k-points) on 4 vCPUs (Intel Xeon).", "Together these used 3.2 vCPU-minutes."]}}